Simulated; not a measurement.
{"formula": "CuZn11Mo12O48", "space_group": "P1", "property": "Bader charges", "method": {"name": "r²SCAN+U (U = 3 eV on Cu and 2.7 eV on Mo), with Bader's analysis of the density", "program": "our DFT code", "known_error": "In our tests on over 100 crystals, our DFT code's and VASP's mean charges of an element differed by 0.01 e in the median, and by about 0.3 e at most, in perchlorates, where our DFT code's match a calculation with all the electrons."}, "notes": ["Sites are numbered by element in the order of the structure's list, and are given only where an element's atoms differ by 0.05 e or more.", "A Bader charge is not an oxidation state: in a salt it's usually smaller, and in an alloy it also counts how the atoms share the space.", "Our own script averages the atoms' charges, and gives any maximum of the density on a bond between two like atoms of a non-metal or metalloid to those atoms.", "The remaining notes are on the crystal's structure and ground state.", "In our tests on ten oxides and oxychlorides of divalent Cu, the gap in r²SCAN with a U missed measured ones by 0.4 eV on average, and was from 1.0 too narrow to 0.4 too wide.", "r²SCAN+U can choose the wrong magnetic order, or give one to a crystal that really has none."], "caution": "The crystal's structure or ground state is in some doubt; see the notes after the results.", "values": {"mean_charges_e": {"Cu": 1.32, "Zn": 1.47, "Mo": 2.79, "O": -1.06}, "charges_of_unlike_sites_e": {"Zn1": 1.49, "Zn2": 1.49, "Zn3": 1.44, "Zn4": 1.47, "Zn5": 1.47, "Zn6": 1.44, "Zn7": 1.49, "Zn8": 1.49, "Zn9": 1.44, "Zn10": 1.47, "Zn11": 1.47, "O1": -1.05, "O2": -1.09, "O3": -1.01, "O4": -1.01, "O5": -1.13, "O6": -1.03, "O7": -1.15, "O8": -1.09, "O9": -0.96, "O10": -1.0, "O11": -1.04, "O12": -1.11, "O13": -1.1, "O14": -1.07, "O15": -1.03, "O16": -1.03, "O17": -1.07, "O18": -1.09, "O19": -1.1, "O20": -1.03, "O21": -0.99, "O22": -1.16, "O23": -1.11, "O24": -0.97, "O25": -1.03, "O26": -1.13, "O27": -1.02, "O28": -1.01, "O29": -1.12, "O30": -1.04, "O31": -1.11, "O32": -0.96, "O33": -1.16, "O34": -1.0, "O35": -1.04, "O36": -1.11, "O37": -1.1, "O38": -1.08, "O39": -1.03, "O40": -1.05, "O41": -1.05, "O42": -1.09, "O43": -1.09, "O44": -1.04, "O45": -0.99, "O46": -1.11, "O47": -1.16, "O48": -0.98}, "mean_basin_volumes_Å3": {"Cu": 11.0, "Zn": 9.1, "Mo": 11.0, "O": 16.2}}, "structure": {"cell": {"a": 9.719, "b": 10.133, "c": 11.883, "alpha": 114.1, "beta": 100.88, "gamma": 94.16}, "sites": [["Cu", "1a", 0.0011, 0.0025, 0.0006], ["Zn", "1a", 0.0487, 0.1794, 0.8463], ["Zn", "1a", 0.0847, 0.3603, 0.497], ["Zn", "1a", 0.1371, 0.5562, 0.3556], ["Zn", "1a", 0.193, 0.7581, 0.9925], ["Zn", "1a", 0.4363, 0.7788, 0.8462], ["Zn", "1a", 0.4964, 0.981, 0.4862], ["Zn", "1a", 0.5478, 0.178, 0.3461], ["Zn", "1a", 0.5866, 0.36, 0.9955], ["Zn", "1a", 0.6387, 0.5558, 0.8548], ["Zn", "1a", 0.6964, 0.7565, 0.4964], ["Zn", "1a", 0.9364, 0.7801, 0.3468], ["Mo", "1a", 0.1958, 0.0264, 0.2895], ["Mo", "1a", 0.2198, 0.8942, 0.6196], ["Mo", "1a", 0.2997, 0.429, 0.7994], ["Mo", "1a", 0.3377, 0.1076, 0.042], ["Mo", "1a", 0.4116, 0.6465, 0.2208], ["Mo", "1a", 0.4361, 0.5107, 0.5499], ["Mo", "1a", 0.7008, 0.0244, 0.7937], ["Mo", "1a", 0.7182, 0.8911, 0.1192], ["Mo", "1a", 0.7981, 0.4287, 0.3], ["Mo", "1a", 0.8345, 0.1073, 0.5441], ["Mo", "1a", 0.9152, 0.6458, 0.722], ["Mo", "1a", 0.9367, 0.5122, 0.0515], ["O", "1a", 0.0039, 0.5153, 0.6268], ["O", "1a", 0.038, 0.7811, 0.8605], ["O", "1a", 0.0359, 0.6247, 0.0078], ["O", "1a", 0.0957, 0.9139, 0.3326], ["O", "1a", 0.1016, 0.7529, 0.477], ["O", "1a", 0.1267, 0.0233, 0.7088], ["O", "1a", 0.146, 0.9574, 0.1158], ["O", "1a", 0.156, 0.1233, 0.9845], ["O", "1a", 0.153, 0.1994, 0.3559], ["O", "1a", 0.1962, 0.3414, 0.8609], ["O", "1a", 0.2406, 0.3466, 0.6334], ["O", "1a", 0.2515, 0.5064, 0.4876], ["O", "1a", 0.2818, 0.6188, 0.8624], ["O", "1a", 0.2812, 0.5564, 0.2626], ["O", "1a", 0.3039, 0.809, 0.7085], ["O", "1a", 0.3259, 0.7354, 0.1358], ["O", "1a", 0.3513, 0.9821, 0.5771], ["O", "1a", 0.3565, 0.9184, 0.9822], ["O", "1a", 0.38, 0.0304, 0.3517], ["O", "1a", 0.3924, 0.1917, 0.2083], ["O", "1a", 0.4417, 0.1959, 0.9817], ["O", "1a", 0.4817, 0.5854, 0.7223], ["O", "1a", 0.4815, 0.4104, 0.8512], ["O", "1a", 0.4792, 0.3369, 0.4876], ["O", "1a", 0.5033, 0.5186, 0.1279], ["O", "1a", 0.5313, 0.7854, 0.3642], ["O", "1a", 0.5362, 0.621, 0.5045], ["O", "1a", 0.5979, 0.914, 0.8368], ["O", "1a", 0.5993, 0.75, 0.9772], ["O", "1a", 0.6267, 0.0215, 0.2099], ["O", "1a", 0.6528, 0.124, 0.4888], ["O", "1a", 0.6551, 0.1967, 0.855], ["O", "1a", 0.6545, 0.952, 0.621], ["O", "1a", 0.6955, 0.3403, 0.3614], ["O", "1a", 0.7388, 0.3462, 0.134], ["O", "1a", 0.7517, 0.5051, 0.988], ["O", "1a", 0.7793, 0.6184, 0.3626], ["O", "1a", 0.7846, 0.5576, 0.7658], ["O", "1a", 0.8014, 0.805, 0.2077], ["O", "1a", 0.8302, 0.7369, 0.6382], ["O", "1a", 0.8497, 0.9765, 0.0754], ["O", "1a", 0.8538, 0.9181, 0.4804], ["O", "1a", 0.8856, 0.0338, 0.8638], ["O", "1a", 0.891, 0.1886, 0.7108], ["O", "1a", 0.939, 0.1962, 0.4846], ["O", "1a", 0.9801, 0.4104, 0.3514], ["O", "1a", 0.9806, 0.5859, 0.224], ["O", "1a", 0.9827, 0.3397, 0.9898]], "relaxed_in": "r²SCAN+U (U = 3 eV on Cu and 2.7 eV on Mo)", "starting_structure": "a calculated one from the Materials Project"}, "ground_state": {"method": "r²SCAN+U", "program": "our DFT code", "energy_above_hull_meV_per_atom": 6, "magnetic_order": "ferromagnetic", "kind_of_order_is_decided_in_this_method": false}, "notes_on_the_results": {"notes": ["The remaining notes are on the crystal's structure and ground state.", "The magnetic order is undecided, since the lowest states are too close to rank with confidence. The spins lie 9.7 Å or more apart and hardly couple, so they would be paramagnetic at all but the lowest temperatures."]}, "run_times": {"this_property": ["Our DFT code, r²SCAN+U single point with Bader charges (72 atoms, 48 k-points, spin-polarised): 14 min on 16 vCPUs (AMD EPYC)."]}}